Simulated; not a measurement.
{"formula": "V(SO4)2", "space_group": "C2/m", "property": "lattice thermal conductivity", "of": {"temperature_K": 600}, "method": {"name": "the phonons' Boltzmann equation with three-phonon, four-phonon and isotope scattering but none by spins, and wave-like tunnelling between branches, on forces from r²SCAN+U+rVV10", "program": "The DFT code, phono3py 4.13 and FourPhonon 1.3, with our own scripts for the force constants", "known_error": "In our tests near 300 K, some in PBEsol, crystals that were too anharmonic for this method or had imaginary modes came out at 0.3 to 4 times the measured value."}, "notes": ["The crystal is taken as perfectly ordered, and any mixing of its elements on one kind of site, as in a solid solution, would usually lower the conductivity, and greatly if their masses differ widely.", "The forces are those of the ferromagnetic state that was calculated, at 0 K. Heat that the spins carry is left out, and so is their scattering of phonons. That scattering would lower the lattice's part, above all where the spins are disordered. In our test at 300 K, MnF₂, MnO and MnTe, and NiO and Fe₂O₃ with a U, came out at 0.7 to 1.4 times their measured conductivities, but Cr₂O₃ at 3.4 times.", "An element's sites are numbered in the order in which the structure lists them.", "Wavevectors q are in the reciprocal axes of the conventional cell.", "The remaining notes are on the crystal's structure and ground state.", "r²SCAN+U+rVV10 can choose the wrong magnetic order, or give one to a crystal that really has none.", "A U can give moments to a compound with one d electron that really has none, as it does the metal SrVO₃, and VO₂, whose ions really pair."], "caution": "Some of these results are doubtful; see the notes after them.", "structure": {"cell": {"a": 9.191, "b": 6.614, "c": 4.558, "beta": 99.3}, "sites": [["V", "2a", 0, 0, 0], ["S", "4i", 0.1989, 0, 0.6601], ["O", "4i", 0.1552, 0, 0.3265], ["O", "4i", 0.3542, 0, 0.7375], ["O", "8j", 0.1191, 0.1747, 0.7811]], "relaxed_in": "r²SCAN+U+rVV10 (U = 1 eV on V)", "starting_structure": "a calculated one from the Alexandria database"}, "values": {"conductivity_W_per_m_K": null}, "ground_state": {"method": "r²SCAN+U+rVV10", "program": "dft", "energy_above_hull_meV_per_atom": 70, "magnetic_order": "ferromagnetic", "kind_of_order_is_decided_in_this_method": false}, "notes_on_the_results": {"notes": ["The conductivity isn't settled, since the calculation gives its phonons a mean width of 10.8% of their frequencies, which is too wide for the method, whose limit is 8%. That width may be the method's error, since the crystal has stiff bonds, with phonons up to 1413 cm⁻¹, and where such bonds swing, as in a molecular ion, this method can overstate four-phonon scattering. Without four-phonon scattering, whose calculated rates are unsure once they are so high, the mean width would be 3.6%. The fitted force constants give no imaginary phonon.", "Much of the heat would pass by tunnelling between modes, which this method overestimates in a crystal of weakly bound layers, chains or molecules. The solution itself came to 1.65 W/(m K), as a mean over directions. That and the figures below may be far off, and count as no values. In our tests, crystals that were too anharmonic mostly came out at 0.4 to 0.9 times their measured conductivities, but CuI at 4 times. The force constants were fitted to the forces in 128 randomly displaced supercells, with Born charges found by perturbation theory with PBEsol+U, on the crystal as relaxed in that, with a U of 2.4 eV on V.", "By direction, the solution came to 1.18 W/(m K) along a, 0.57 along b and 3.28 along c, and its principal values are 0.57, 1.10 and 3.28. The lowest lies along b. The lowest isn't settled, since much of it is tunnelling between modes, which this method overestimates across weakly bound layers or chains. The middle principal value, 1.10, may be too high, since 59% of it is tunnelling between modes, which this method overestimates across weakly bound chains or molecules.", "The heat capacity is 2.83 MJ/(m³ K). In displacements as large as classical thermal motion's, the cubic forces are 19% of the harmonic ones. The strongest bonds set that figure, which says little of a loosely held atom. Over all the modes, most of which carry little heat, the phonons' widths are on average 10.8% of their frequencies, and would be 3.6% without four-phonon scattering. Four-phonon collisions make 39% of the scattering of those that carry the heat.", "Half of the heat is carried by phonons below 83 cm⁻¹, and nine tenths below 669, in a spectrum that reaches 1413 and whose widest gap runs from 720 to 921. Half is carried by free paths of over 2.0 nm, in modes that hold 3.3% of the heat capacity. Half is carried by phonons that are faster than 2.8 km/s, and half by those that live longer than 0.59 ps. These medians follow whichever modes still carry the heat, so more scattering can raise them.", "By frequency, in steps of 200 cm⁻¹ from zero, the shares of the heat are 68, 15, 6, 4, 2 and 5%. By branch, counted from the lowest at each wavevector, the first 6 carry 12, 12, 24, 7, 5 and 2%, and the other 27 together 38%.", "These are the 8 modes with the largest shares of the heat on this mesh of 770 wavevectors, each with its number of equivalent wavevectors, its frequency, speed and lifetime, and their joint share: branch 3 at q = (1/5, 1/7, −1/11), ×4, 57 cm⁻¹, 7.0 km/s, 3.4 ps, 3.8%; branch 3 at q = (1/5, 0, −1/11), ×2, 54 cm⁻¹, 7.4 km/s, 4.2 ps, 3.1%; branch 3 at q = (2/5, 1/7, −1/11), ×4, 63 cm⁻¹, 6.0 km/s, 2.8 ps, 1.9%; branch 3 at q = (1/5, 0, 0), ×2, 21 cm⁻¹, 3.1 km/s, 11 ps, 1.5%; branch 3 at q = (0, 0, 1/11), ×2, 54 cm⁻¹, 7.9 km/s, 1.9 ps, 1.5%; branch 3 at q = (2/5, 0, −1/11), ×2, 61 cm⁻¹, 6.3 km/s, 3.1 ps, 1.2%; branch 2 at q = (0, 0, 1/11), ×2, 20 cm⁻¹, 3.0 km/s, 8.9 ps, 1.0%; branch 3 at q = (1/5, 2/7, −1/11), ×4, 64 cm⁻¹, 6.1 km/s, 1.4 ps, 0.9%. The modes nearest Γ also stand for the longer waves that the mesh misses, so their shares, and those of the lowest frequencies, depend on the mesh. The four-phonon rates are sampled at random, so the lifetime and share of a mode that is scattered mostly that way can be far off.", "It would be 86% higher without four-phonon scattering, the same with one isotope of each element, and 2% lower by relaxation times, which treat every collision as resisting the flow. The rise without four-phonon scattering is more than those collisions' share suggests, partly since it rests on modes with little other scattering, which are sampled coarsely. Tunnelling between modes gives 36% of it, or 0.60 W/(m K), which is left out of the shares of the heat above. Our own correction for the longest sound waves, which phono3py's mesh samples poorly, gives 5% of the conductivity. In grains of 100 nm, whose walls scatter every phonon, it is 1.59 W/(m K), or 96% as much. That includes 0.60 W/(m K) of tunnelling, which was calculated again with the walls' scattering added to the modes' widths. Of the heat in those grains, tunnelling aside, half is carried below 110 cm⁻¹ and nine tenths below 676, and the lowest three branches carry 46%. Tunnelling isn't calculated again for the mean values without four-phonon scattering and with one isotope of each element, but is held at 0.60 W/(m K).", "By the fitted force constants, the lowest optical mode at Γ is 87 cm⁻¹, moving the atoms mostly along b, with 73% of its kinetic energy on O (45% on O2 and 21% on O3) and 27% on S; and the lowest mode of the waves that double the cell, at q = (1/2, 1/2, 0), is 26 cm⁻¹, with 52% of its kinetic energy on O (27% on O3 and 14% on O1), 26% on S and 22% on V. Under 40 cm⁻¹ the fit can be off by tens of cm⁻¹, and can hide a weak instability. A mode can be low because its atoms are heavy, so these shares needn't show which atom is held most loosely.", "At 600 K its phonons are strongly damped. Heat then also shifts their frequencies, which is left out, and can change the value by a third or more. The widths and the four-phonon share may be too high, and the conductivity too low, since the crystal has stiff bonds, with phonons up to 1413 cm⁻¹, and where such bonds swing, as in a molecular ion, this method can overstate four-phonon scattering.", "A separate calculation of its harmonic spectrum, by frozen waves, found no imaginary mode at its own wavevectors.", "The remaining notes are on the crystal's structure and ground state.", "The crystal lies 70 meV per atom above another structure of this formula, one from the Materials Project in space group Pbca.", "The magnetic order is undecided, since the lowest states are too close to rank with confidence.", "The gap depends on the order: in r²SCAN+U+rVV10 and on the same k-points, another state, with opposed spins and no net moment, has a gap that is 0.22 eV wider."]}, "run_times": {"this_property": ["Drawing of randomly displaced supercells: 3 s on 4 vCPUs (AMD EPYC).", "r²SCAN+U+rVV10 single point, 132 runs (spin-polarised): from 6 s (33 atoms, 12 k-points) to 77 s (55 atoms, 16 k-points) on 16 vCPUs, summing to 51 min.", "PBEsol+U single point, 4 runs (11 atoms, spin-polarised): from 5 s (36 k-points, light settings) to 10 s (64 k-points) on 4 vCPUs (Intel Xeon), summing to 31 s.", "PBEsol+U search for the lowest filling of the orbitals, 2 runs (11 atoms, spin-polarised, light settings): 4 s (18 k-points) and 21 s (30 k-points) on 4 vCPUs (Intel Xeon).", "PBEsol+U relaxation, 2 runs (11 atoms, spin-polarised): 11 s (60 k-points, 2 steps) and 58 s (64 k-points, 21 steps) on 4 vCPUs (Intel Xeon).", "PBEsol+U relaxation (11 atoms, 216 k-points, spin-polarised, 2 steps): 10 s on 16 vCPUs (Intel Xeon).", "PBEsol+U single point with band energies, 2 runs (11 atoms, 216 k-points, spin-polarised): 5 s (bands at 25 k-points) and 14 s (bands at 115 k-points) on 16 vCPUs.", "PBEsol+U DFPT permittivity and Born charges with their ground state (11 atoms, 90 k-points, further k-points of its own for the field's response, spin-polarised): 62 s on 16 vCPUs (Intel Xeon).", "phono3py and FourPhonon, phonon Boltzmann transport with three-phonon scattering and randomly sampled four-phonon processes, after a fit of force constants to given forces (11 atoms, 770 three-phonon q-points): 8.5 min on 16 vCPUs (AMD EPYC).", "Together these used 16 vCPU-hours."]}}